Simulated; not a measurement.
{"what": "The passage of one Co atom through monolayer 1H-WS₂ with no defect.", "series": ["Metals through monolayer 1H-WS₂ with no defect (the metal changes)", "Co through openings in monolayer 1H-WS₂ (the opening changes)", "Co through sheets with no defect (the sheet changes)"], "method": "Plane-wave PAW DFT in our DFT code, with a smooth cutoff about 510 eV, Gaussian smearing of 0.01 eV, a dipole correction and a search for lower electronic states at each minimum and top. Structures, and every value that names no other method, are from r²SCAN+rVV10 on Γ alone, at its own lattice constant. The values of HSE06+rVV10, rev-vdW-DF2, RPBE are single points at those structures, and not their own minima or saddles. HSE06's rVV10 has our DFT code's own fitted damping. RPBE has no dispersion. Each value under energies includes the change that r²SCAN+rVV10 gave on a Γ-centred 3×3 k-mesh. The periodic cell is neutral, with one guest, and the sheet free-standing, with no substrate, metal film or field. Energies are static, with no zero-point or thermal terms, and with collinear spin and no spin–orbit coupling.", "search": "The learned potential PET-MAD-S 1.6 proposed the structures: it dropped the atom on up to ten spots of each face (or of one, where they're alike) and put it at 16 random places in the sheet, all within 2.4 Å of the cell's middle, and relaxed 14 ways through, of which 3 had their minima relaxed in DFT. The minima and tops given here were then relaxed in r²SCAN+rVV10, with every atom free and the cell fixed, the tops by a climbing elastic band. The atom was also dropped on any of the usual sites that those lacked in r²SCAN+rVV10 itself. The path is the lowest over all those hops, which may be joined through copies by symmetry. Hops that looked far lower than the highest weren't climbed. No path was tried on which the atom stays behind in place of one of the sheet's, so a lower route may exist.", "lab_check": "The barriers are unchecked, as we found no measured one for a metal's passage through a known opening. Against related measurements, mostly on supported sheets or bulk crystals, r²SCAN+rVV10 missed two of our marks. Taking a top under the free atom's energy plus 0.3 eV as passable, it gave 4 of 5 reported outcomes (3 of them inferred with DFT's help), but not the only one that was blocked, Au at bilayer silica. For K on graphene it gave a binding 46% (0.46 eV) stronger, and a height just over 7% lower, than those on graphite, against marks of 25% and 7%. It met our marks on 6 bond lengths in graphene's holes (1.2% off on average; 4 are EXAFS fits of N-doped carbon powders) and on adatoms' sites and magnetism (5 of 6 right, but not Co's site).", "known_errors": "The search can miss a lower path or minimum. A second one, with other random starts and twice the effort, moved 5 of 58 random cases' barriers by over 0.1 eV: one down by 0.4 eV (53%), and four up by 8 to 14%. Another learned potential led DFT to a barrier over 0.1 eV lower in 2 of 27 (by 4 to 5%), and to such a deeper minimum in 1 of 28 (by 7% of its binding). Cells about twice as large moved 10 barriers by 0.05 eV on average (1.5% of their mean, but 45% of the smallest), and their binding energies by up to 7%, though the cases that depend most on the k-mesh weren't among them. In 4 cases VASP, on the same structures, differed by up to 0.02 eV in the barrier (at most 8%) and up to 0.13 eV in the binding energy (29% of that one).", "definitions": "A minimum counts if the guest has pulled none of the sheet's atoms from its place, or else only where no other was found. A landing is the lowest such one that an atom dropped from that side relaxed into, which can lie within the sheet, or at which the proposed paths stopped at over 2.1 Å from the middle on that side, if the way from there has the same top. A barrier is the path's top over that landing, so it leaves out the energy to get away again afterwards. The binding energy is the free atom's and the empty sheet's, less that of the deepest minimum that counts, which needn't lie on the path. A height is over the sheet's middle plane, as that lies about the atom. The solid metal is hcp Co.", "empty_sheet": {"cell": "W27S54", "unstrained_lattice_constant_A": 3.17, "faces_are_alike": true, "widest_straight_channel_radius_to_the_nuclei_A": 1.83, "cell_moment_muB": {"r²SCAN+rVV10": 0.0, "HSE06+rVV10": 0.0, "rev-vdW-DF2": 0.0, "RPBE": 0.0}, "highest_filled_and_lowest_empty_level_from_the_upper_vacuum_eV": {"r²SCAN+rVV10": [-5.95, -3.98], "HSE06+rVV10": [-6.19, -3.83]}}, "free_atom_moment_muB": {"r²SCAN+rVV10": 3.0, "HSE06+rVV10": 3.0, "rev-vdW-DF2": 3.0, "RPBE": 3.0}, "energies": {"barrier_from_above_eV": {"r²SCAN+rVV10": 3.13, "HSE06+rVV10": 3.33, "rev-vdW-DF2": 2.97, "RPBE": 3.36}, "binding_energy_eV": {"r²SCAN+rVV10": 2.15, "HSE06+rVV10": 1.14, "rev-vdW-DF2": 2.5, "RPBE": 1.71}, "top_over_the_free_atom_eV": {"r²SCAN+rVV10": 0.98, "HSE06+rVV10": 2.2, "rev-vdW-DF2": 0.46, "RPBE": 1.66}, "deepest_minimum_over_the_solid_metal_eV": {"r²SCAN+rVV10": 2.75}, "top_over_the_solid_metal_eV": {"r²SCAN+rVV10": 5.88}}, "agreement": {"barrier_from_above": "The 4 functionals span 0.39 eV (12% of r²SCAN+rVV10's value), and agree on the sign.", "binding_energy": "The 4 functionals span 1.36 eV (63% of r²SCAN+rVV10's value), and agree on the sign.", "top_over_the_free_atom": "The 4 functionals span 1.74 eV (178% of r²SCAN+rVV10's value), and agree on the sign."}, "rates": {"about": "log₁₀ of the passages a second of an atom at the upper landing, by Arrhenius's law with an assumed, and not calculated, attempt frequency of 10¹³ per second. It leaves out getting away on the far side, and the atom's leaving by easier ways.", "at_100_C": {"r²SCAN+rVV10": -29.3, "HSE06+rVV10": -32.0, "rev-vdW-DF2": -27.1, "RPBE": -32.4, "spread_in_decades": 5.3}, "at_400_C": {"r²SCAN+rVV10": -10.4, "HSE06+rVV10": -11.9, "rev-vdW-DF2": -9.2, "RPBE": -12.2, "spread_in_decades": 2.9}}, "landing_from_above": {"height_A": 2.52, "nearest_neighbours_A": {"S": [2.09, 2.09, 2.16], "W": [2.54]}, "guest_hirshfeld_moment_muB": 1.13, "guest_bader_charge_e": 0.5, "largest_move_of_a_sheet_atom_A": 0.11, "cell_moment_muB": {"r²SCAN+rVV10": 1.0, "HSE06+rVV10": 1.0, "rev-vdW-DF2": 1.0, "RPBE": 1.0}, "highest_filled_and_lowest_empty_level_from_the_upper_vacuum_eV": {"r²SCAN+rVV10": [-4.8, -4.12], "HSE06+rVV10": [-4.96, -3.65]}}, "top_of_the_path": {"height_A": -0.0, "nearest_neighbours_A": {"W": [2.19, 2.19, 2.19], "S": [2.4, 2.4, 2.4, 2.4, 2.4, 2.4]}, "guest_hirshfeld_moment_muB": 0.56, "guest_bader_charge_e": 0.21, "largest_move_of_a_sheet_atom_A": 0.36, "cell_moment_muB": {"r²SCAN+rVV10": 1.0, "HSE06+rVV10": 1.0, "rev-vdW-DF2": 1.0, "RPBE": 1.0}, "highest_filled_and_lowest_empty_level_from_the_upper_vacuum_eV": {"r²SCAN+rVV10": [-5.09, -4.48], "HSE06+rVV10": [-5.27, -4.1]}, "energy_of_bending_the_sheet_alone_eV": 3.41}, "path": {"about": "From above to below, in r²SCAN+rVV10, without the finer mesh. Energies count from the landing from above, and the images' include the smearing's entropy.", "steps": [{"minimum_eV": 0.0, "height_A": 2.52, "nearest_neighbours_A": {"S": [2.09, 2.09, 2.16], "W": [2.54]}}, {"hop": "not climbed, as it looked far lower than the highest"}, {"minimum_eV": 0.51, "height_A": 2.14, "nearest_neighbours_A": {"S": [2.04, 2.07, 2.07], "W": [2.79, 2.79, 2.88]}}, {"hop": "climbed", "top_eV": 3.12, "images_height_A": [2.14, 1.52, 0.81, -0.0, -0.54, -1.1, -1.65, -2.14], "images_eV": [0.51, 0.86, 2.02, 3.12, 2.29, 1.52, 0.71, 0.51], "images_cell_moment_muB": [1.0, 1.0, 1.0, 1.0, 1.0, 1.0, 1.0, 1.0]}, {"minimum_eV": 0.51, "height_A": -2.14, "nearest_neighbours_A": {"S": [2.04, 2.07, 2.07], "W": [2.79, 2.79, 2.88]}}, {"hop": "not climbed, as it looked far lower than the highest"}, {"minimum_eV": 0.0, "height_A": -2.52, "nearest_neighbours_A": {"S": [2.09, 2.09, 2.16], "W": [2.54]}}], "higher_paths_tops_eV": [4.42, 4.42]}, "structures": {"about": "Cartesian positions in Å, from r²SCAN+rVV10, of the guest and of 24 of the sheet's atoms about its way.", "cell": [[14.265, 8.236, 0.0], [-14.265, 8.236, 0.0], [0.0, 0.0, 17.0]], "empty": ["W 3.17 1.83 0.00", "S -3.17 3.66 1.56", "S -3.17 3.66 -1.56", "W 0.00 1.83 0.00", "S 1.59 0.92 1.56", "S 1.59 0.92 -1.56", "W -1.58 4.58 0.00", "S 0.00 3.66 1.56", "S 0.00 3.66 -1.56", "W 1.59 4.58 0.00", "W -3.17 -3.66 0.00", "W 0.00 -3.66 0.00", "W -1.58 -0.92 0.00", "S 0.00 -1.83 1.56", "S 0.00 -1.83 -1.56", "W 1.59 -0.92 0.00", "S 3.17 -1.83 1.56", "S 3.17 -1.83 -1.56", "W -4.76 -0.92 0.00", "S -3.17 -1.83 1.56", "S -3.17 -1.83 -1.56", "W -3.17 1.83 0.00", "S -1.58 0.92 1.56", "S -1.58 0.92 -1.56"], "landing_from_above": ["Co -0.06 1.86 2.55", "W 3.18 1.85 0.01", "S -3.17 3.66 1.58", "S -3.16 3.66 -1.56", "W -0.02 1.84 0.01", "S 1.64 0.89 1.63", "S 1.57 0.92 -1.53", "W -1.59 4.58 0.01", "S 0.02 3.74 1.64", "S 0.01 3.65 -1.54", "W 1.60 4.58 0.01", "W -3.17 -3.67 -0.01", "W 0.00 -3.67 0.00", "W -1.58 -0.93 0.01", "S 0.00 -1.85 1.57", "S 0.00 -1.83 -1.56", "W 1.57 -0.93 0.01", "S 3.17 -1.84 1.56", "S 3.16 -1.82 -1.56", "W -4.76 -0.92 0.00", "S -3.18 -1.85 1.56", "S -3.17 -1.83 -1.57", "W -3.17 1.83 0.01", "S -1.65 0.86 1.64", "S -1.58 0.91 -1.54"], "top_of_the_path": ["Co 0.00 0.00 0.00", "W 3.21 1.85 0.00", "S -3.17 3.68 1.56", "S -3.17 3.68 -1.56", "W 0.00 2.19 0.00", "S 1.61 0.93 1.52", "S 1.61 0.93 -1.52", "W -1.59 4.65 0.00", "S 0.00 3.85 1.64", "S 0.00 3.85 -1.64", "W 1.59 4.65 0.00", "W -3.23 -3.70 0.00", "W 0.00 -3.70 0.00", "W -1.90 -1.10 0.00", "S 0.00 -1.86 1.52", "S 0.00 -1.85 -1.52", "W 1.90 -1.10 0.00", "S 3.33 -1.92 1.64", "S 3.33 -1.92 -1.64", "W -4.82 -0.95 0.00", "S -3.33 -1.92 1.64", "S -3.33 -1.92 -1.64", "W -3.21 1.85 0.00", "S -1.61 0.93 1.52", "S -1.61 0.93 -1.52"]}, "run_times": ["relaxation with r²SCAN+rVV10 in our DFT code (3 atoms): 5 s on 8 vCPUs (AMD EPYC).", "starting structures, relaxed by the learned potential PET-MAD-S 1.6 (81 atoms): 47 s on 4 vCPUs (AMD EPYC).", "r²SCAN+rVV10 relaxations in our DFT code, with searches for lower electronic states, 13 runs (81 to 82 atoms): 54 to 536 s each on 16 vCPUs (AMD EPYC).", "a search for resting places and paths, by the learned potential PET-MAD-S 1.6 (82 atoms): 1,286 s on 8 vCPUs (AMD EPYC).", "r²SCAN+rVV10 climbing elastic band in our DFT code, with a search for lower electronic states at its top, 5 runs (82 atoms): 891 to 2,014 s each on 16 vCPUs (AMD EPYC).", "single points in our DFT code, with searches for lower electronic states, by r²SCAN+rVV10, rev-vdW-DF2, RPBE, 4 runs (1 to 82 atoms): 174 to 550 s each on 16 vCPUs (AMD EPYC).", "HSE06+rVV10 single point in our DFT code, started from r²SCAN+rVV10's, with searches for lower electronic states, 4 runs (1 to 82 atoms): 36 to 97 s each on one H200.", "single points in our DFT code, with searches for lower electronic states, by r²SCAN+rVV10 (81 atoms): 128 s on 16 vCPUs (AMD EPYC).", "r²SCAN+rVV10 relaxation of the solid metal in our DFT code (2 atoms): 12 s on 8 vCPUs (AMD EPYC)."]}